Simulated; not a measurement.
{"formula": "CrF2", "space_group": "P2_1/c", "property": "relaxed structure and ground state", "method": {"name": "r²SCAN+U (U = 1 eV on Cr)", "program": "dft", "in_general": "The crystal is relaxed with density functional theory in a plane-wave PAW code, using r²SCAN+U, with spin. That is r²SCAN, a meta-GGA functional, with Dudarev's U of 1.4 eV on Ti, 1 eV on V, 1 eV on Cr, 1.7 eV on Mn, 2.5 eV on Fe, 2.3 eV on Co, 2.4 eV on Ni, 2.7 eV on Mo and 3 eV on W. DFT starts from a learned potential's guess (PET-MAD or PET-OMat) where that lies near the starting structure, and from the starting structure too where the guess goes far. A few collinear magnetic orders are tried wherever a moment survives, and the relaxation keeps the starting symmetry unless such an order, or an order of the orbitals, lowers it. All this is at 0 K, for perfectly ordered crystals, without zero-point energy, spin–orbit coupling or long-range dispersion forces. Each U acts on the metal's d orbitals, made orthogonal to its neighbours' orbitals. Shinagawa et al. fitted the values to oxides' enthalpies and cathodes' voltages (2026, arXiv:2611.35542), and we refitted V's and Fe's to measured enthalpies, since theirs act on other orbitals and are too strong on these. With a U the d electrons can settle in several states. So where a magnetic ion's electrons have a choice of orbitals, or a magnet has little or no gap, the DFT code searches for the lowest state within the cell. Where its orbitals have less symmetry than the crystal, the atoms are free to follow. Bonding puts some charge into orbitals that are formally empty, most often under 0.4 of an electron for each orbital and spin, but up to about 0.75 in those that point at the anions around trivalent or tetravalent Mn or Ni. So a d shell's printed occupations add up to more than its ion's count, by about 0.3 for a divalent ion in an oxide, 1 for a trivalent one, 2 for a tetravalent one, and 2 to 4.5 where it is formally empty.", "caveats": ["The reference energies of O₂, F₂, Cl₂ and each metal with a U, and most values of U, were fitted to measured formation enthalpies, which may have included this crystal's."]}, "caution": "Some of these results are doubtful; see the notes after them.", "values": {"volume_Å3_per_atom": 13.06, "density_g_per_cm3": 3.81, "formation_energy_eV_per_atom": -2.692, "band_gap_eV": 1.97, "least_direct_gap_eV": 2.02, "magnetic_order": "ferromagnetic", "net_spin_moment_μB_per_formula_unit": 4.0, "largest_atomic_spin_moment_μB": 3.12}, "structure": {"cell": {"a": 3.57, "b": 4.679, "c": 5.533, "beta": 122.04}, "sites": [["Cr", "2a", 0, 0, 0], ["F", "4e", 0.2473, 0.1969, 0.7949]], "relaxed_in": "r²SCAN+U (U = 1 eV on Cr)", "starting_structure": "a measured one from the Crystallography Open Database", "before_relaxation": {"space_group": "P2_1/c", "cell": {"a": 3.505, "b": 4.718, "c": 5.561, "beta": 122.27}, "sites": [["Cr", "2a", 0, 0, 0], ["F", "4e", 0.253, 0.203, 0.797]]}}, "measured": ["Measured at an unlisted temperature: a = 3.505 Å, b = 4.718 Å, c = 5.561 Å and β = 122.27° (Wyckoff, Crystal Structures, volume 1, 1963; COD 9009095). The relaxed volume is 0.8% larger. In the measured cell, the relaxed fractional coordinates put every atom within 0.04 Å of its measured place."], "notes_on_the_results": {"notes": ["Relaxed CrF₂: space group P2_1/c, 6 atoms in the primitive cell, 13.06 Å³ per atom, 3.81 g/cm³", "Neighbours: Cr has 6 F (2 at 1.98, 2 at 1.99 and 2 at 2.47 Å) [CrF₆ octahedron, uneven bonds, angles 74 to 106°]. F has 3 Cr (1 at 1.98, 1 at 1.99 and 1 at 2.47 Å, the nearest two 131° apart). The shortest Cr–Cr distance is 3.57 Å.", "The strongest bonds, judged by their lengths, form a three-dimensional network, which would be layers without the Cr–F bonds of 2.47 Å or more.", "Formation energy: −2.692 eV per atom, from Cr's fitted energy and F₂'s fitted energy.", "Magnetism: ferromagnetic, with a net moment of 4.00 μB per formula unit (μ₀M = 1.190 T). The moments within atomic spheres, whose radii are about 0.4 of each atom's shortest bond and so grow with it, are Cr 3.12 μB.", "This is the lowest state found from 11 collinear starts. On the structure relaxed from parallel spins, rougher runs with fewer k-points give the states these energies in meV per Cr, by the share of Cr–Cr pairs that are opposed: parallel, 0; none at 3.57 Å, 1/4 at 3.62 Å and half at 4.68 Å, +1.3; none at 3.57 Å, half at 3.62 Å and none at 4.68 Å, +2.4; none at 3.57 Å, half at 3.62 Å and all at 4.68 Å, +2.4; all at 3.57 Å, all at 3.62 Å and none at 4.68 Å, +7.5. With each relaxed and with the full k-points, the best other state of short period lies 2.3 meV per Cr higher. An order that turns over less often, as with two layers up and two down, or unevenly, as with one spin in four, lies closer to parallel spins, at +1.2 meV per Cr with the full k-points, but isn't counted as the best other state. The list leaves out further states, from +4.2 up.", "Occupations of the d shells' natural orbitals, out of 1 for each spin, with U = 1 eV on Cr: Cr, majority 0.99 × 2, 0.98, 0.95, 0.18 and minority 0.13, 0.06, 0.05, 0.03 × 2.", "These electrons may settle in several states, and this is the lowest that a search found in this cell.", "Band gap (r²SCAN+U): 1.97 eV, indirect, from Γ to a point near k = (0.22, 0, −0.07). Both edges belong to the majority spin. The least direct gap within one spin is 2.02 eV, at Γ. Here k is in the reciprocal axes of the conventional cell."]}, "run_times": {"this_calculation": ["r²SCAN+U single point, 20 runs (spin-polarised): from 4 s (6 atoms, 72 k-points, light settings) to 11 s (12 atoms, 48 k-points, light settings) on 4 vCPUs, summing to 2.5 min.", "r²SCAN+U single point (24 atoms, 24 k-points, spin-polarised, light settings): 8 s on 16 vCPUs (Intel Xeon).", "r²SCAN+U search for the lowest filling of the orbitals, 2 runs (6 atoms, 36 k-points, spin-polarised, light settings): 3 to 4 s each on 4 vCPUs.", "r²SCAN+U relaxation (6 atoms, 112 k-points, spin-polarised, 9 steps): 20 s on 4 vCPUs (Intel Xeon).", "r²SCAN+U relaxation, 4 runs (spin-polarised): from 7 s (6 atoms, 480 k-points, 2 steps) to 18 s (24 atoms, 128 k-points, 5 steps) on 16 vCPUs, summing to 50 s.", "r²SCAN+U single point with band energies (6 atoms, 512 k-points, bands at 225 k-points, spin-polarised): 15 s on 16 vCPUs (Intel Xeon).", "r²SCAN+U single point with band energies (6 atoms, 512 k-points, bands at 30 k-points, spin-polarised): 14 s on 4 vCPUs (AMD EPYC).", "Together these used 32 vCPU-minutes."]}}